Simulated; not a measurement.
{"subject": "Segregation of Ta in place of Si to the (211) twin boundary of MoSi2 (C11b)", "series": ["Guests in place of Si at the (211) twin boundary of MoSi2 (C11b), in which the guest changes", "Ta in place of Si at the grain boundaries of MoSi2 (C11b), in which the boundary changes"], "method": "Plane-wave PAW r²SCAN, at a cutoff of 450 eV, with no spin–orbit coupling, zero-point energy or entropy. The periodic cell has 162 sites and one guest for every 0.85 nm² of the boundary, 8.4 Å from its images. Its size is fixed, and its second boundary, whose atoms are held, is 12.9 Å away. The learned potential PET-MAD proposed forms at the boundary from 46 starts. r²SCAN relaxed 4 of those forms, mostly the likeliest to be lowest. The perfect crystal, in a cell of 81 sites, was searched likewise. Throughout, the perfect crystal included, the guest replaces one Si atom. It may prefer another sort of site, which isn't compared here. A guest beside a vacancy wasn't tried, and a large one may lie lower there. Relaxations ran to 0.015 eV/Å, looser than the program's default, on 4 k-points with a Gaussian smearing of 0.25 eV. Each energy is a single point on 27 k-points, at a smearing of 0.15 eV, with a search for lower electronic states, extrapolated to no smearing. In those the program solves a few k-points and interpolates to the rest, which isn't its default, and the search's trials take a coarser mesh. The other cells' meshes are about as dense. The other methods are such single points on r²SCAN's lowest structures, scaled to their own volume of MoSi2: PBEsol (300 eV, lengths × 0.9978) and RPBE (300 eV, lengths × 1.0101). Neighbours are an element's atoms up to 1.25 times as far as its nearest. A segregation energy is a form's energy less that of the guest's lowest form in the perfect crystal, so a negative one means that the boundary binds it. The perfect crystal's lowest form was also relaxed in r²SCAN in a cell of 432 sites. That changes its lowest energy by -0.09 eV in r²SCAN, -0.08 eV in PBEsol and -0.08 eV in RPBE, and the segregation energies count from there. Whether the guest would dissolve or precipitate isn't tested.", "known_errors": "In our tests on 6 cases in conducting compounds, twice the area moved the lowest segregation energy by 0.03 eV on average (3% of the mean size, and at most 0.05 eV), and the change in the work of separation by 0.02 eV on average (2% of the mean size, and at most 0.03 eV). Harder searches on other potentials found a form over 0.05 eV lower, in the bulk or at the boundary, in 1 of 20 random cases, and on the faces in 1 of 20. The wider cells were of NiAl, RuAl and TiN, the searches were in those, ZrN and TaN, and neither had a silicide or an antisite. In MoSi2 and WSi2 a defect's energy can converge slowly with the cell's size. So a weak binding's sign may differ at a lower coverage. ", "lab_check": "Too few measurements could be compared to pass or fail our segregation energies in conducting compounds. Against the only one, a loosely measured free energy in NiAl, r²SCAN bound the guest too strongly, by 438% of the measured size.", "clean_boundary": {"method": "r²SCAN", "crystal": "C11b", "disorientation_deg": 42.11, "energy_J_m2": 1.551, "excess_volume_A": 0.22, "work_of_separation_J_m2": 3.24, "roomiest_hole_radius_A": 2.23, "roomiest_hole_radius_in_the_bulk_A": 1.73, "repeat_in_coincidence_cells": 1, "found_by": "A search of 886 trials on interatomic potentials, ranked by the learned PET-MAD, varied the grains' slide, the boundary's number of atoms and its repeat, at the crystal's composition. r²SCAN relaxed the lowest candidates, and this is the lowest of those that ended soundly, or the simplest that ties with it."}, "in_the_perfect_crystal": [{"form": "in place of Si", "r²SCAN": {"site_without_the_guest": {"neighbours": "9 Si at a mean 2.88 Å and 5 Mo at a mean 2.60 Å", "Voronoi_volume_A3": 13.4}, "guest_to_neighbours_A": {"Mo": [2.64, 2.67, 2.67, 2.67, 2.67], "Si": [2.65, 2.69, 2.69, 2.69, 2.69, 3.18, 3.18, 3.19, 3.19]}, "guest_Voronoi_volume_A3": 14.2, "largest_move_of_the_host_A": 0.07, "guest_Bader_charge_e": 1.05, "guest_Hirshfeld_moment_muB": 0.0}, "PBEsol": {"guest_Hirshfeld_moment_muB": 0.0}, "RPBE": {"guest_Hirshfeld_moment_muB": 0.0}}], "at_the_boundary": [{"form": "in place of Si, on the plane (the roomiest site)", "such_places_per_nm2": 3.51, "r²SCAN": {"site_without_the_guest": {"neighbours": "5 Si at a mean 2.67 Å and 6 Mo at a mean 2.85 Å", "Voronoi_volume_A3": 15.3}, "guest_to_neighbours_A": {"Si": [2.64, 2.7, 2.7, 2.74, 2.74, 3.14, 3.14], "Mo": [2.69, 2.69, 2.71, 2.79, 3.17, 3.17]}, "guest_Voronoi_volume_A3": 15.6, "largest_move_of_the_host_A": 0.1, "guest_Bader_charge_e": 1.04, "guest_Hirshfeld_moment_muB": 0.0, "segregation_energy_eV": -2.73}, "PBEsol": {"guest_Hirshfeld_moment_muB": 0.0}, "RPBE": {"guest_Hirshfeld_moment_muB": 0.0}}, {"form": "in place of Si, 1.2 Å from the plane", "such_places_per_nm2": 7.03, "r²SCAN": {"site_without_the_guest": {"neighbours": "7 Si at a mean 2.73 Å and 4 Mo at a mean 2.59 Å", "Voronoi_volume_A3": 13.9}, "guest_off_that_site_A": 0.32, "guest_to_neighbours_A": {"Si": [2.41, 2.67, 2.69, 2.71, 2.75], "Mo": [2.66, 2.68, 2.75, 2.75]}, "guest_Voronoi_volume_A3": 15.2, "largest_move_of_the_host_A": 0.23, "guest_Bader_charge_e": 0.9, "guest_Hirshfeld_moment_muB": 0.0, "segregation_energy_eV": -1.03}}, {"form": "in place of Si, 2.5 Å from the plane", "such_places_per_nm2": 7.03, "r²SCAN": {"site_without_the_guest": {"neighbours": "8 Si at a mean 2.84 Å and 5 Mo at a mean 2.63 Å", "Voronoi_volume_A3": 13.9}, "guest_off_that_site_A": 0.59, "guest_to_neighbours_A": {"Si": [2.56, 2.6, 2.68, 2.72, 2.79, 2.8, 3.02], "Mo": [2.61, 2.61, 2.73, 2.9, 3.19]}, "guest_Voronoi_volume_A3": 15.0, "largest_move_of_the_host_A": 0.3, "guest_Bader_charge_e": 0.99, "guest_Hirshfeld_moment_muB": 0.0, "segregation_energy_eV": -0.94}}, {"form": "in place of Si, on the plane (the tightest site)", "such_places_per_nm2": 3.51, "r²SCAN": {"site_without_the_guest": {"neighbours": "5 Si at a mean 2.58 Å and 4 Mo at a mean 2.48 Å", "Voronoi_volume_A3": 13.2}, "guest_off_that_site_A": 0.43, "guest_to_neighbours_A": {"Si": [2.42, 2.57, 2.57, 2.67, 2.67], "Mo": [2.49, 2.54, 2.8, 2.8]}, "guest_Voronoi_volume_A3": 14.5, "largest_move_of_the_host_A": 0.33, "guest_Bader_charge_e": 0.74, "guest_Hirshfeld_moment_muB": 0.0, "segregation_energy_eV": -0.64}}], "lowest_form": {"segregation_energy_eV": {"r²SCAN": -2.73, "PBEsol": -2.66, "RPBE": -2.53}, "agreement": "The methods agree on the sign. In r²SCAN, PBEsol and RPBE the boundary binds the guest. They span 0.20 eV, or 7% of the largest."}, "cohesion": {"method": "The cell is parted at the weakest cut that was found for the clean boundary (others may be as weak) by 13 Å of vacuum, with a dipole correction, and relaxed. The change in the work of separation is the guest's energy on the faces less that in its lowest form at the boundary (Rice and Wang's measure), so a positive one strengthens it and a negative one embrittles it. This is ideal brittle parting, with no plasticity, and it matters only as far as the guest gathers there. r²SCAN relaxed 3 of the potential's forms on the faces.", "lab_check": "Too few measurements could be compared to pass or fail our changes to cohesion in conducting compounds. r²SCAN had the right sign for 0 of 2 guests that mechanical tests find to strengthen NiAl's boundaries, or for 2 of 2 with the guest left where the cut finds it. No other compound was checked.", "with_the_guest_in_its_lowest_form_on_or_just_under_either_face": {"form": "in place of Si, 0.7 Å beneath the outermost plane of a face that ends in Mo and Si, though open to the vacuum", "r²SCAN": {"site_without_the_guest": {"neighbours": "5 Si at a mean 2.70 Å and 4 Mo at a mean 2.60 Å"}, "guest_off_that_site_A": 0.72, "guest_to_neighbours_A": {"Si": [2.65, 2.66, 2.69, 2.73, 3.1], "Mo": [2.7, 2.75, 2.75, 3.22]}, "largest_move_of_the_host_A": 0.19, "guest_Bader_charge_e": 0.97, "guest_Hirshfeld_moment_muB": 0.0, "change_in_work_function_eV": -0.03, "segregation_energy_eV": -1.93}, "PBEsol": {"guest_Hirshfeld_moment_muB": 0.0}, "RPBE": {"guest_Hirshfeld_moment_muB": 0.0}, "change_in_work_of_separation_eV_per_guest": {"r²SCAN": 0.81, "PBEsol": 0.72, "RPBE": 0.69}, "at_this_coverage": {"r²SCAN": {"J_m2": 0.15, "percent_of_the_clean_work": 4.7}}, "agreement": "The methods agree on the sign. In r²SCAN, PBEsol and RPBE it raises the work of separation of the boundary. They span 0.12 eV, or 15% of the largest."}, "with_the_guest_left_where_that_cut_finds_it": {"form": "in place of Si, 0.7 Å beneath the outermost plane of a face that ends in Mo and Si, though open to the vacuum", "r²SCAN": {"site_without_the_guest": {"neighbours": "4 Si at a mean 2.55 Å and 4 Mo at a mean 2.60 Å"}, "guest_to_neighbours_A": {"Si": [2.58, 2.6, 2.62, 2.73, 3.21], "Mo": [2.64, 2.66, 2.69, 2.74]}, "largest_move_of_the_host_A": 0.14, "guest_Bader_charge_e": 0.91, "guest_Hirshfeld_moment_muB": 0.06, "change_in_work_function_eV": -0.02, "segregation_energy_eV": -1.32}, "PBEsol": {"guest_Hirshfeld_moment_muB": 0.0}, "RPBE": {"guest_Hirshfeld_moment_muB": 0.0}, "change_in_work_of_separation_eV_per_guest": {"r²SCAN": 1.41, "PBEsol": 1.28, "RPBE": 1.26}, "at_this_coverage": {"r²SCAN": {"J_m2": 0.26, "percent_of_the_clean_work": 8.2}}, "agreement": "The methods agree on the sign. In r²SCAN, PBEsol and RPBE it raises the work of this parting, which isn't the easiest. They span 0.15 eV, or 11% of the largest."}}, "structure": {"about": "The lowest form at the boundary, relaxed in r²SCAN, in Å, from the guest outwards. The boundary is normal to z.", "cell": [[9.307, 3.974, 0.0], [-2.864, 7.948, 0.0], [0.0, 0.0, 25.791]], "atoms": "Ta 0.00 0.00 0.00; Si 2.26 -1.36 0.00; Mo -1.93 1.01 -1.58; Mo -1.93 1.01 1.58; Si 0.31 2.38 -1.23; Si 0.31 2.38 1.23; Mo 2.44 1.19 0.00; Si -1.84 -1.59 -1.26; Si -1.84 -1.59 1.26; Mo 0.22 -2.78 0.00; Si 0.97 -1.80 -2.38; Si 0.97 -1.80 2.38; Mo 1.01 0.73 -2.92; Mo 1.01 0.73 2.92; Si -1.12 -0.65 -3.44; Si -1.12 -0.65 3.44; Si 3.17 -0.40 -2.01; Si 3.17 -0.40 2.01; Si -2.87 2.69 0.00; Si -1.15 1.89 -3.87; Si -1.15 1.89 3.87; Si 2.13 3.91 0.00; Si 3.13 2.15 2.45; Si 3.13 2.15 -2.45; Si -4.03 -0.38 -2.02; Si -1.86 3.59 -2.02; Si -1.86 3.59 2.02; Si -4.03 -0.38 2.02; Mo -1.13 -3.22 -2.96; Mo -1.13 -3.22 2.96; Si -2.18 -3.99 0.00; Mo 3.16 -3.02 1.57; Mo 3.16 -3.02 -1.57; Si 1.04 3.31 -3.44; Si 1.04 3.31 3.44; Mo -4.80 1.18 0.00; Si 4.36 2.67 0.00; Si 1.73 -0.93 -4.82; Si 1.73 -0.93 4.82; Si -4.06 2.16 -2.47; Si -4.06 2.16 2.48; Mo -3.99 -2.98 -1.57; Mo -3.99 -2.98 1.57; Mo -3.29 0.49 -4.34; Mo -3.29 0.49 4.34; Si -3.29 -2.09 -3.87; Si -3.30 -2.09 3.87; Si 5.34 -1.60 1.22; Si 5.34 -1.60 -1.22; Mo -0.42 0.23 -5.75; Mo -0.42 0.23 5.75; Si 1.72 1.61 -5.27; Si 1.72 1.61 5.27; Si -0.42 -2.36 -5.26; Si -0.42 -2.36 5.26; Mo 3.87 0.49 4.33; Mo 3.87 0.49 -4.33; Mo 1.73 -3.49 -4.34; Mo 1.73 -3.49 4.34; Si 3.86 -2.10 3.85; Si 3.86 -2.10 -3.85; Mo 3.16 4.72 2.96; Mo 3.16 4.72 -2.96; Si -3.28 3.05 -4.84; Si -3.28 3.05 4.84; Si -3.26 -4.62 -3.43; Si -3.26 -4.62 3.43; Si -0.42 2.81 -6.22; Si -0.42 2.81 6.22; Si -2.57 -1.17 -6.23; Si -2.57 -1.17 6.23; Si 3.88 3.05 -4.84; Si 3.88 3.05 4.84; Si -2.57 1.36 -6.69; Si -2.57 1.36 6.69; Mo 1.73 4.20 -5.76; Mo 1.73 4.20 5.76; Mo -2.57 -3.75 -5.76; Mo -2.57 -3.75 5.76; Mo 2.45 -0.04 -7.14; Mo 2.45 -0.04 7.15; Si 2.44 -2.61 -6.69; Si 2.44 -2.61 6.69; Si -5.44 1.62 -5.26; Si -5.44 1.62 5.26; Si 0.31 -1.43 -7.65; Si 0.31 -1.43 7.65; Si 4.59 -1.17 -6.22; Si 4.59 -1.17 6.22; Si 0.29 1.11 -8.07; Si 0.29 1.11 8.07; Mo 0.30 -4.01 -7.15; Mo 0.30 -4.01 7.15; Si 4.59 1.36 -6.69; Si 4.59 1.36 6.69; Si 2.45 2.55 -7.65; Si 2.45 2.55 7.65; Mo -4.71 -0.03 -7.15; Mo -4.71 -0.03 7.15; Si -1.86 -2.86 -8.07; Si -1.86 -2.86 8.07; Mo -1.85 -0.30 -8.57; Mo -1.85 -0.30 8.57; Mo 0.30 3.67 -8.57; Mo 0.30 3.67 8.57; Si -4.71 2.55 -7.65; Si -4.71 2.55 7.65; Si -1.84 2.28 -9.05; Si -1.84 2.28 9.05; Si 3.17 -1.69 -9.05; Si 3.17 -1.69 9.05; Si 2.44 5.08 -8.07; Si 2.44 5.08 8.07; Si 3.14 0.83 -9.47; Si 3.14 0.83 9.47; Mo 1.00 -0.56 -9.95; Mo 1.00 -0.56 9.95; Si 0.99 -3.14 -9.47; Si 0.99 -3.14 9.48; Si -3.99 -1.69 -9.05; Si -3.99 -1.69 9.05; Mo 5.31 -0.30 -8.57; Mo 5.31 -0.30 8.57; Si -4.02 0.83 -9.48; Si -4.02 0.83 9.48; Si -1.10 -1.96 -10.45; Si -1.10 -1.96 10.45; Si 1.05 2.01 -10.45; Si 1.05 2.01 10.45; Si -1.13 0.57 -10.90; Si -1.13 0.57 10.91; Mo 3.15 3.42 -9.95; Mo 3.15 3.42 9.95; Mo -1.14 -4.53 -9.95; Mo -1.14 -4.53 9.95; Mo -3.27 -0.80 -11.33; Mo -3.27 -0.80 11.33; Mo -1.12 3.17 -11.33; Mo -1.12 3.17 11.33; Si 1.02 4.55 -10.90; Si 1.02 4.55 10.91; Si -3.28 -3.40 -10.90; Si -3.28 -3.40 10.91; Si 1.70 -2.19 -11.67; Si 1.70 -2.19 11.67; Mo 3.89 -0.80 -11.33; Mo 3.89 -0.80 11.33; Si 6.06 -1.96 -10.45; Si 6.06 -1.96 10.45; Si -3.31 1.79 -11.67; Si -3.31 1.79 11.67; Si 3.85 1.79 -11.67; Si 3.85 1.79 11.67; Mo -0.34 -0.99 -12.89; Si -0.15 1.50 -12.89; Si 2.05 0.22 -12.89; Si -2.30 -2.47 -12.89; Mo 1.81 2.98 -12.89; Si -0.09 -3.75 -12.89; Si -5.11 0.22 -12.89; Si 4.86 -2.47 -12.89; Mo -2.49 -4.96 -12.89"}, "run_times": ["relaxations with the learned potential PET-MAD, which propose the guest's sites, 3 runs (81 to 162 atoms): 49 to 168 s each on 16 vCPUs (AMD EPYC, Intel Xeon).", "r²SCAN relaxation, 14 runs (81 to 162 atoms): 65 to 545 s each on 8 vCPUs (AMD EPYC, AMD EPYC 9755, Intel Xeon).", "r²SCAN single point, with a search for lower electronic states, in the DFT code, 4 runs (81 atoms): 225 to 338 s each on 8 vCPUs (AMD EPYC).", "PBEsol stresses of the perfect crystal, for its lattice, in the DFT code (3 atoms): 20 s on 16 vCPUs (AMD EPYC).", "PBEsol single point, with a search for lower electronic states, in the DFT code, 4 runs (81 atoms): 60 to 132 s each on 8 vCPUs (AMD EPYC).", "RPBE stresses of the perfect crystal, for its lattice, in the DFT code (3 atoms): 19 s on 16 vCPUs (AMD EPYC).", "RPBE single point, with a search for lower electronic states, in the DFT code, 4 runs (81 atoms): 99 to 151 s each on 8 vCPUs (AMD EPYC).", "r²SCAN single point, with a search for lower electronic states, in the DFT code, 2 runs (162 atoms): 27 to 47 s each on one H200.", "r²SCAN single point, with a search for lower electronic states, in the DFT code, 4 runs (162 atoms): 663 to 836 s each on 16 vCPUs (AMD EPYC, AMD EPYC 9755, Intel Xeon 6975P-C).", "PBEsol single point, with a search for lower electronic states, in the DFT code (162 atoms): 227 s on 16 vCPUs (Intel Xeon 6975P-C).", "PBEsol single point, with a search for lower electronic states, in the DFT code, 2 runs (162 atoms): 14 to 18 s each on one H200.", "RPBE single point, with a search for lower electronic states, in the DFT code (162 atoms): 269 s on 16 vCPUs (Intel Xeon 6975P-C).", "RPBE single point, with a search for lower electronic states, in the DFT code, 5 runs (162 to 432 atoms): 17 to 32 s each on one H100.", "r²SCAN single point, with a search for lower electronic states, in the DFT code, 4 runs (162 to 432 atoms): 51 to 85 s each on one H100.", "PBEsol single point, with a search for lower electronic states, in the DFT code, 4 runs (162 to 432 atoms): 21 to 35 s each on one H100.", "RPBE single point, with a search for lower electronic states, in the DFT code (162 atoms): 22 s on one H200.", "rev-vdW-DF2 stresses of the perfect crystal, for its lattice, in the DFT code (3 atoms): 36 s on 16 vCPUs (Intel Xeon).", "rev-vdW-DF2 single point, with a search for lower electronic states, in the DFT code, 2 runs (81 atoms): 104 to 112 s each on 8 vCPUs (AMD EPYC).", "r²SCAN relaxation (432 atoms): 23 s on one H100.", "rev-vdW-DF2 single point, with a search for lower electronic states, in the DFT code, 2 runs (432 atoms): 31 to 34 s each on one H100."]}